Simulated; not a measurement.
{"material": "amorphous Ge₄₉As₁₁Se₃₁Te₉", "family": "selector and phase-change alloys", "design": {"base": "Ge", "second": "Te", "second_percent": 9, "third": "As", "third_percent": 11, "fourth": "Se", "fourth_percent": 31}, "nominal_atomic_percent": {"As": 11.0, "Ge": 49.0, "Se": 31.0, "Te": 9.0}, "method": "One cell of this glass, which learned potentials quenched from the melt and DFT then relaxed. One cell's values scatter about the glass's. The melts were cooled under a load, which was chosen to bring six trial glasses near their measured densities. So fast a quench leaves more disorder than a real glass has, and the composition may really crystallise or unmix. VASP then calculated the cells in r²SCAN+rVV10 at one k-point, without spin. A cell counts as relaxed if no force is over 0.15 eV/Å. A learned potential proposes how the ions follow a strain or a field, and directions in which it slides are pinned. That can leave one cell's modulus a fifth too high. The moduli are Voigt's averages, an upper bound. Neighbours are counted within 0.4 Å of the sum of their covalent radii but not across four-membered rings, and their means are over the atoms. The mean bond length averages each kind of bond's median. The formation energy is from the elements' crystals and molecules, whose runs had their own cutoff and k-meshes, with no correction. The electrons' responses are plain r²SCAN's. The spectrum is of independent electrons on a finer mesh, with the empty bands raised by HSE06's shift. Tauc's line is fitted where α is 100,000 to 400,000 per cm. The index is at 1550 nm, from that spectrum alone. The index leaves out the defects' absorption, below the Tauc gap or under 0.25 eV in r²SCAN. A nearly gapless cell's index can be a fifth from the others'.", "check_against_measurements": {"summary": "Against measurements on chalcogenide films and glasses, this method's mean error, and its root-mean-square error in a change, were: density 3% low and 4% (32 cases, and 1 with no value); Young's modulus 14% low and 20% (32 cases); index 7% high and 11% (18 cases); dielectric constant κ 4% high and 24% (8 cases, and 2 with no value); Tauc gap 22% low and 29% (27 cases). Over amorphous materials of all sorts, they were 1% high and 2% for 50 bond lengths, and 1% high and 13% for 53 coordination numbers. Between like materials the Tauc gap did no better than predicting no change. There were too few cases to judge dielectric constant κ. No formation energy or thermal conductivity was compared.", "properties": {"density": {"bar": "met", "least_change_taken_as_resolved": "10%"}, "Young's modulus": {"bar": "missed, with an error in a change of 20%, against a bar of 13% and 44% for predicting no change", "least_change_taken_as_resolved": "22%"}, "refractive index": {"bar": "missed, with an error in a change of 11%, against a bar of 3.5% and 22% for predicting no change", "least_change_taken_as_resolved": "13%"}, "mean bond length": {"bar": "missed, with an error in a change of 2.7% among films, against a bar of 2% and 22% for predicting no change", "least_change_taken_as_resolved": "4%"}, "mean coordination number": {"bar": "missed, with an error in a change of 13% (15% among films), against a bar of 10% and 69% for predicting no change", "least_change_taken_as_resolved": "17%"}}, "failed": {"Tauc gap, between like materials": "an error in a change of 29%, against a bar of 9% and 24% for predicting no change"}}, "atoms_in_the_cell": {"As": 12, "Ge": 50, "Se": 31, "Te": 9}, "density_g_per_cm3": 5.012, "youngs_modulus_gpa": 39.695, "mean_coordination": 3.137, "mean_bond_length_angstrom": 2.496, "formation_energy_ev_per_atom": -0.032, "bulk_modulus_gpa": 27.295, "shear_modulus_gpa": 15.782, "failures": [], "structure_from_the_learned_potential": {"cubic_cell_side_angstrom": 13.924, "positions_angstrom": {"As": [[4.66, 9.315, 7.732], [0.656, 0.62, 1.117], [4.385, 8.226, 11.449], [11.789, 10.384, 13.778], [4.416, 1.145, 12.929], [0.635, 3.748, 0.202], [5.301, 0.731, 3.021], [11.399, 0.133, 0.822], [2.651, 1.494, 11.26], [11.989, 11.873, 1.908], [8.851, 2.739, 3.56], [0.514, 12.117, 1.592]], "Ge": [[10.324, 8.282, 4.135], [7.439, 12.513, 8.479], [6.227, 9.838, 11.337], [13.23, 12.128, 7.496], [10.798, 4.252, 3.391], [11.148, 12.535, 12.784], [11.259, 10.187, 10.329], [5.236, 6.928, 7.236], [8.235, 8.543, 12.159], [7.848, 3.194, 13.537], [1.991, 1.24, 5.081], [6.274, 11.504, 13.22], [4.816, 6.84, 4.764], [12.183, 10.065, 4.369], [9.841, 13.117, 8.888], [7.41, 3.862, 1.906], [7.327, 13.221, 1.497], [2.128, 3.715, 12.184], [2.743, 1.1, 2.594], [3.269, 9.46, 9.715], [5.626, 0.628, 5.477], [13.906, 6.14, 1.01], [3.788, 3.056, 8.013], [7.614, 6.324, 2.207], [2.902, 9.479, 5.906], [5.261, 3.166, 2.858], [9.133, 4.601, 11.846], [0.802, 10.072, 7.15], [6.1, 13.624, 11.895], [1.721, 9.547, 1.272], [11.909, 1.394, 5.29], [1.116, 0.137, 12.632], [9.478, 0.551, 2.443], [1.764, 7.697, 12.193], [12.843, 13.716, 11.369], [8.529, 8.704, 7.917], [5.656, 6.022, 10.511], [3.239, 10.108, 3.505], [12.933, 4.95, 11.276], [6.721, 10.195, 8.876], [5.73, 3.092, 12.379], [8.061, 8.488, 5.203], [2.415, 11.868, 12.364], [4.706, 4.326, 4.932], [9.592, 9.291, 0.305], [11.959, 2.651, 8.705], [0.106, 6.913, 4.395], [6.892, 9.6, 3.221], [9.831, 7.373, 1.887], [13.89, 0.507, 6.449]], "Se": [[4.201, 4.914, 12.625], [1.181, 4.868, 10.344], [12.669, 3.147, 12.816], [0.872, 10.057, 12.665], [10.754, 13.505, 4.308], [9.786, 8.148, 10.337], [12.751, 2.896, 3.62], [6.088, 0.252, 9.551], [10.424, 2.364, 6.92], [10.94, 5.331, 1.251], [3.853, 5.564, 8.684], [7.582, 6.331, 12.826], [3.458, 11.806, 10.215], [3.992, 11.6, 0.205], [3.104, 3.411, 1.881], [11.184, 1.406, 10.619], [7.357, 6.545, 8.307], [13.492, 8.746, 2.594], [8.762, 10.767, 2.09], [5.325, 11.36, 3.576], [1.058, 8.807, 9.21], [2.367, 7.145, 5.803], [13.102, 8.535, 6.208], [7.493, 6.173, 4.645], [11.601, 4.923, 9.302], [8.032, 0.744, 13.242], [0.272, 2.077, 8.232], [2.336, 7.159, 0.653], [13.901, 12.322, 9.789], [9.448, 11.884, 11.146], [2.525, 3.62, 5.829]], "Te": [[7.624, 13.01, 5.926], [1.447, 12.095, 4.011], [7.188, 3.477, 10.207], [6.236, 2.976, 6.648], [5.798, 8.049, 1.432], [12.736, 7.162, 12.612], [11.153, 6.02, 5.292], [3.503, 13.723, 6.692], [10.762, 10.803, 7.619]]}}, "structure_relaxed_by_dft": {"cubic_cell_side_angstrom": 13.912, "positions_angstrom": {"As": [[4.654, 9.266, 7.703], [0.722, 0.571, 1.176], [4.356, 8.177, 11.501], [11.754, 10.421, 13.728], [4.46, 1.166, 12.975], [0.597, 3.823, 0.231], [5.243, 0.699, 3.023], [11.381, 0.239, 0.798], [2.703, 1.513, 11.311], [11.952, 11.945, 1.853], [8.84, 2.722, 3.606], [0.512, 12.082, 1.59]], "Ge": [[10.325, 8.282, 4.144], [7.312, 12.423, 8.496], [6.243, 9.769, 11.3], [13.335, 12.165, 7.545], [10.769, 4.259, 3.373], [11.104, 12.598, 12.772], [11.252, 10.33, 10.39], [5.266, 6.886, 7.235], [8.283, 8.551, 12.159], [7.905, 3.112, 13.54], [2.035, 1.126, 5.094], [6.286, 11.504, 13.114], [4.768, 6.798, 4.769], [12.102, 10.152, 4.384], [9.599, 13.337, 8.97], [7.451, 3.842, 1.904], [7.255, 13.141, 1.336], [2.13, 3.738, 12.215], [2.749, 1.131, 2.627], [3.256, 9.324, 9.7], [5.619, 0.596, 5.5], [13.819, 6.141, 1.031], [3.827, 3.029, 8.032], [7.587, 6.322, 2.177], [2.841, 9.427, 5.908], [5.274, 3.144, 2.845], [9.196, 4.548, 11.844], [0.777, 10.027, 7.198], [6.022, 13.611, 11.816], [1.714, 9.469, 1.266], [11.88, 1.421, 5.238], [1.194, 0.099, 12.655], [9.408, 0.565, 2.403], [1.728, 7.677, 12.189], [12.903, 13.67, 11.397], [8.599, 8.67, 7.85], [5.691, 6.016, 10.546], [3.222, 10.065, 3.504], [12.882, 4.916, 11.271], [6.719, 10.09, 8.842], [5.799, 3.084, 12.338], [8.043, 8.495, 5.189], [2.451, 11.802, 12.369], [4.722, 4.289, 4.928], [9.565, 9.34, 0.332], [11.979, 2.662, 8.679], [0.054, 6.974, 4.309], [6.844, 9.569, 3.214], [9.788, 7.391, 1.894], [13.846, 0.528, 6.394]], "Se": [[4.249, 4.903, 12.626], [1.148, 4.843, 10.335], [12.674, 3.095, 12.827], [0.828, 10.069, 12.666], [10.737, 13.526, 4.236], [9.859, 8.239, 10.321], [12.746, 2.9, 3.57], [5.966, 0.248, 9.482], [10.429, 2.398, 6.894], [10.859, 5.311, 1.208], [3.885, 5.528, 8.69], [7.695, 6.321, 12.835], [3.516, 11.687, 10.218], [4.044, 11.527, 0.217], [3.11, 3.401, 1.853], [11.243, 1.345, 10.568], [7.432, 6.511, 8.238], [13.392, 8.838, 2.571], [8.664, 10.846, 2.07], [5.304, 11.324, 3.694], [1.017, 8.665, 9.185], [2.283, 7.086, 5.86], [12.992, 8.609, 6.208], [7.487, 6.159, 4.612], [11.571, 4.927, 9.271], [8.071, 0.675, 13.148], [0.3, 2.124, 8.156], [2.295, 7.081, 0.62], [0.229, 12.484, 9.765], [9.361, 11.959, 11.163], [2.532, 3.537, 5.797]], "Te": [[7.691, 13.037, 5.978], [1.393, 12.013, 4.055], [7.27, 3.425, 10.168], [6.26, 2.959, 6.658], [5.732, 8.037, 1.405], [12.669, 7.131, 12.624], [11.158, 6.014, 5.296], [3.513, 13.646, 6.76], [10.804, 11.207, 7.678]]}}, "run_times": ["melt and quench on a learned NEP in LAMMPS, and an anneal on PET-MAD-S 1.6, 6 runs (96 to 102 atoms): 783 to 1,378 s each on 4 vCPUs (AMD EPYC, Intel Xeon).", "r²SCAN+rVV10 relaxation in VASP, 6 runs (96 to 102 atoms): 295 to 1,997 s each on 16 vCPUs (AMD EPYC, Intel Xeon).", "r²SCAN response to a field in VASP, 3 runs (96 to 102 atoms): 1,719 to 2,413 s each on 16 vCPUs (AMD EPYC, Intel Xeon).", "r²SCAN+rVV10 force constants in VASP, 3 runs (96 to 102 atoms): 546 to 722 s each on 16 vCPUs (AMD EPYC).", "r²SCAN+rVV10 elastic constants in VASP, 6 runs (96 to 102 atoms): 624 to 1,322 s each on 16 vCPUs (AMD EPYC, Intel Xeon).", "HSE06 levels in VASP, 4 runs (96 to 102 atoms): 160 to 242 s each on 16 vCPUs (AMD EPYC, Intel Xeon).", "r²SCAN optical spectrum in VASP, 4 runs (96 to 102 atoms): 360 to 828 s each on 16 vCPUs (AMD EPYC).", "r²SCAN response to a field in VASP, with no result: 113 s on 16 vCPUs (AMD EPYC)."]}